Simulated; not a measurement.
{"formula": "Sn5O2(PO4)2", "space_group": "P-1", "property": "surface energy and band edges", "of": {"face": "(0 0 1)", "termination": "O, with O at 1.24 Å and P at 1.36 Å beneath it as cut"}, "method": {"name": "r²SCAN on a slab, with HSE06 for the band edges that are marked so", "program": "dft", "known_error": "In our tests on ten faces, ionisation energies were on average 0.4 eV off in HSE06 and 0.8 in r²SCAN, and up to 1.1 and 1.7 too low (MgO), and seven faces' affinities 0.3 and 0.4 eV off on average, and up to 0.9 and 1.2; the surface energy is untested."}, "notes": ["The cut breaks 4.4 Sn–O (2.11 Å) bonds per nm², for the two new faces together.", "The slab is bare and stoichiometric. A learned potential (PET-OMat) chose its cut and starting positions, from which r²SCAN relaxed it, with its middle held. A reconstruction may have been missed.", "The values leave out spin–orbit coupling.", "The remaining notes are on the crystal's structure and ground state.", "The gap in r²SCAN is typically 20 to 30% too narrow, by our tests."], "caution": "Some of these results are doubtful; see the notes after them.", "values": {"surface_energy_J_per_m2": 0.34, "ionisation_energy_eV": 5.8, "electron_affinity_eV": 2.77, "ionisation_energy_hse06_eV": 6.11, "electron_affinity_hse06_eV": 2.57, "gap_at_face_eV": 3.03, "tensile_surface_stress_averaged_over_directions_N_per_m": 0.2, "outer_atoms_move_out_from_slab_middle_A": {"O": -0.48}}, "structure": {"cell": {"a": 7.209, "b": 7.233, "c": 12.994, "alpha": 88.56, "beta": 86.54, "gamma": 61.73}, "sites": [["Sn", "2i", -0.0023, 0.3064, 0.3349], ["Sn", "2i", 0.062, 0.7664, 0.3684], ["Sn", "2i", 0.1964, 0.194, 0.8819], ["Sn", "2i", 0.325, 0.6928, 0.1249], ["Sn", "2i", 0.4432, 0.7828, 0.6414], ["P", "2i", 0.0617, 0.8029, 0.8954], ["P", "2i", 0.4768, 0.2385, 0.6223], ["O", "2i", 0.061, 0.7084, 0.212], ["O", "2i", 0.0792, 0.7089, 0.0062], ["O", "2i", 0.1112, 0.6266, 0.8172], ["O", "2i", 0.1154, 0.9093, 0.6494], ["O", "2i", 0.1673, 0.025, 0.1144], ["O", "2i", 0.2232, 0.8839, 0.8808], ["O", "2i", 0.3194, 0.4737, 0.6134], ["O", "2i", 0.3473, 0.7908, 0.3051], ["O", "2i", 0.3582, 0.1197, 0.6655], ["O", "2i", 0.4105, 0.8519, 0.4824]], "relaxed_in": "r²SCAN", "starting_structure": "a calculated one from the Materials Project", "slab": {"atoms": 68, "thickness_A": 25.9, "surface_cell": {"a": 7.21, "b": 7.23, "gamma": 61.7}}}, "ground_state": {"method": "r²SCAN", "program": "dft", "energy_above_hull_meV_per_atom": 0, "magnetic_order": "none"}, "notes_on_the_results": {"notes": ["Relaxing moves O atoms by up to 1.2 Å, so the values are of a face that has rearranged, and may no longer end as it was cut.", "The gap at the face isn't converged with thickness: a thinner slab's is at most 2.68 eV."]}, "run_times": {"this_property": ["The learned potential PET-OMat, first guess at the structure, which DFT may not use (34 atoms): 24 s on 4 vCPUs (Intel Xeon).", "The learned potential PET-OMat, screening and relaxations of candidate slabs, 3 runs (at most 128 atoms): from 1.8 min (1 face) to 14 min (12 faces) on 16 vCPUs (AMD EPYC), summing to 20 min.", "r²SCAN relaxation in a fixed cell, 6 runs (cell with vacuum): from 26 s (34 atoms, 9 k-points, 8 steps) to 1.7 min (102 atoms, 6 k-points, 7 steps) on 16 vCPUs, summing to 6.6 min.", "r²SCAN single point (68 atoms, 6 k-points, cell with vacuum): 3 s on one H100 GPU.", "r²SCAN single point, 3 runs (34 atoms): from 21 s (4 k-points, cell with vacuum) to 67 s (24 k-points) on 4 vCPUs, summing to 2.1 min.", "r²SCAN single point, 8 runs: from 12 s (34 atoms, 18 k-points) to 50 s (102 atoms, 6 k-points, cell with vacuum) on 16 vCPUs (AMD EPYC), summing to 3.2 min.", "r²SCAN single point with band energies, 4 runs: from 14 s (34 atoms, 18 k-points, bands at 1 k-point) to 1.8 min (102 atoms, 6 k-points, bands at 17 k-points, cell with vacuum) on 16 vCPUs (AMD EPYC), summing to 4.3 min.", "r²SCAN single point with band energies (34 atoms, 12 k-points, bands at 1 k-point): 23 s on 4 vCPUs (AMD EPYC).", "HSE06 single point with band energies (34 atoms, 12 k-points, bands at 5 k-points): 49 s on 16 vCPUs (AMD EPYC).", "HSE06 single point, 3 runs (cell with vacuum): from 28 s (34 atoms, 4 k-points) to 63 s (68 atoms, 2 k-points) on 16 vCPUs (AMD EPYC), summing to 2.5 min.", "Together these used 10 vCPU-hours and 3 s of an H100.", "These runs were for 3 cuts of its faces together."]}}